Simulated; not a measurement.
{"series": "Crystals of M(Me)3 (Me is [CH3-])", "what_changes": "the metal M, or the crystal's form", "about": "These values are gathered from the members' own records, and the series may have further members that aren't given here. A pair of members is compared in the methods that have both. The methods disagree on it if two put it in opposite orders, each by more than any stated margin, and it's otherwise too close to tell if one is within that margin. Signs are counted likewise. A percentage is null where the mean size is within the margin. Agreement between methods doesn't show that they're right.", "quantities": [{"quantity": "the static energy of sublimation, in kJ/mol", "methods_and_checks": ["Plane-wave PAW DFT in VASP 6.6.1, at 520 eV, without spin–orbit coupling. rev-vdW-DF2 relaxed the crystal, with its cell and in its starting symmetry unless a mode at Γ proved clearly unstable, and the free molecule. r²SCAN-D4, r²SCAN+rVV10 and, in all but the dearest crystals, PBE0-D4 are single points on those structures. The compound is taken to stay this crystal and to evaporate whole: melting, other crystal forms, the loss of a ligand and decomposition weren't calculated, so a value doesn't show that it can be sublimed. In a check against measurements, rev-vdW-DF2 met our marks for enthalpies and temperatures, but missed our mark for changes between like compounds. They're mostly halides, carbonyls, cyclopentadienyls and β-diketonates, with no amide or alkoxide. Some vibrations, single points and gases' shapes were redone after its first scores. On 69 measured crystals the enthalpy's mean error was 13% in rev-vdW-DF2, 13% in r²SCAN-D4, 19% in r²SCAN+rVV10 and 11% in PBE0-D4, with biases of +8%, +3%, +17% and +3%. Part of that is the measurements', as two of one compound differ by 13% on average, in the 39 that have several. In rev-vdW-DF2 the change between 92 like pairs was off by 14 kJ/mol (81% of its mean size), with the right sign in 40 of the 53 changes of 10 kJ/mol or more. On 29, the kelvins at which a measured pressure is reached were off by 8%, 12%, 8% and 12%, in that order of methods, and the pressures by a mean 1.0, 1.6, 1.0 and 1.7 powers of ten. For the 16 metal-organics, hypothetical packings included, log10 of the calculated pressure over the measured one averaged +1.2, +1.9, +0.1 and +2.4, and 9 M(acac)3's entropies of sublimation were 12 to 20% too high, which r²SCAN+rVV10's high enthalpies offset. Hypothetical packings were off by 24% in 25 enthalpies and 15% in 6 temperatures, in rev-vdW-DF2. The worst temperature, ZrBr4's, was off by -44%."], "members": [{"member": "Ga(Me)3 in C2/c, COD 4061999", "note": "Free Ga(Me)3 has 1 mode under 15 cm⁻¹ in size. Unless it's only a group's turning, such a mode swings too far in the harmonic model, and each may overstate the pressure two to four times.", "rev-vdW-DF2": 53.1, "r²SCAN-D4": 58.5, "r²SCAN+rVV10": 61.1, "PBE0-D4": 58.3}, {"member": "In(Me)3 in P4_2/n, COD 4075974", "note": "The crystal has an imaginary mode, of 37i cm⁻¹, so the entropy is less sure, and a lower structure may lie near. Free In(Me)3 has 1 mode under 15 cm⁻¹ in size. Unless it's only a group's turning, such a mode swings too far in the harmonic model, and each may overstate the pressure two to four times.", "rev-vdW-DF2": 68.9, "r²SCAN-D4": 73.8, "r²SCAN+rVV10": 80.1, "PBE0-D4": 70.1}, {"member": "In(Me)3 in R-3, COD 4075973", "rev-vdW-DF2": 64.7, "r²SCAN-D4": 73.6, "r²SCAN+rVV10": 78.6, "PBE0-D4": 68.5}, {"member": "Tl(Me)3 in P4_2/n, COD 4062000", "note": "Free Tl(Me)3 has 2 modes under 15 cm⁻¹ in size. Unless it's only a group's turning, such a mode swings too far in the harmonic model, and each may overstate the pressure two to four times.", "rev-vdW-DF2": 65.6, "r²SCAN-D4": 68.9, "r²SCAN+rVV10": 75.1, "PBE0-D4": 66.8}, {"member": "Bi(Me)3 in P-1, COD 4081633", "rev-vdW-DF2": 48.0, "r²SCAN-D4": 46.9, "r²SCAN+rVV10": 51.5, "PBE0-D4": 51.8}], "agreement": {"margin": 2.0, "all methods": {"on_each_member's_sign": {"agree": 5, "disagree": 0}, "on_each_pair's_order": {"agree": 8, "disagree": 0, "too_close_to_tell": 2}}, "r²SCAN-D4 against rev-vdW-DF2": {"on_each_member's_sign": {"agree": 5, "disagree": 0}, "on_each_pair's_order": {"agree": 8, "disagree": 0, "too_close_to_tell": 2}, "mean_difference": 4.28, "mean_absolute_difference_as_percent_of_the_mean_size": 7.9, "mean_absolute_difference_in_changes_between_members_as_percent_of_their_mean_size": 40.7}, "r²SCAN+rVV10 against rev-vdW-DF2": {"on_each_member's_sign": {"agree": 5, "disagree": 0}, "on_each_pair's_order": {"agree": 8, "disagree": 0, "too_close_to_tell": 2}, "mean_difference": 9.22, "mean_absolute_difference_as_percent_of_the_mean_size": 15.4, "mean_absolute_difference_in_changes_between_members_as_percent_of_their_mean_size": 44.2}, "PBE0-D4 against rev-vdW-DF2": {"on_each_member's_sign": {"agree": 5, "disagree": 0}, "on_each_pair's_order": {"agree": 8, "disagree": 0, "too_close_to_tell": 2}, "mean_difference": 3.04, "mean_absolute_difference_as_percent_of_the_mean_size": 5.1, "mean_absolute_difference_in_changes_between_members_as_percent_of_their_mean_size": 19.5}}}, {"quantity": "the temperature at which the crystal's vapour pressure is 133 Pa, in K", "methods_and_checks": ["Plane-wave PAW DFT in VASP 6.6.1, at 520 eV, without spin–orbit coupling. rev-vdW-DF2 relaxed the crystal, with its cell and in its starting symmetry unless a mode at Γ proved clearly unstable, and the free molecule. r²SCAN-D4, r²SCAN+rVV10 and, in all but the dearest crystals, PBE0-D4 are single points on those structures. The compound is taken to stay this crystal and to evaporate whole: melting, other crystal forms, the loss of a ligand and decomposition weren't calculated, so a value doesn't show that it can be sublimed. Every method shares rev-vdW-DF2's harmonic vibrations. The crystal has no thermal expansion or disorder, which overstates the entropy of sublimation and the pressure. The gas is ideal, with one conformer and any mirror image. Above its melting point the real pressure is the liquid's, which is lower. In a check against measurements, rev-vdW-DF2 met our marks for enthalpies and temperatures, but missed our mark for changes between like compounds. They're mostly halides, carbonyls, cyclopentadienyls and β-diketonates, with no amide or alkoxide. Some vibrations, single points and gases' shapes were redone after its first scores. On 69 measured crystals the enthalpy's mean error was 13% in rev-vdW-DF2, 13% in r²SCAN-D4, 19% in r²SCAN+rVV10 and 11% in PBE0-D4, with biases of +8%, +3%, +17% and +3%. Part of that is the measurements', as two of one compound differ by 13% on average, in the 39 that have several. In rev-vdW-DF2 the change between 92 like pairs was off by 14 kJ/mol (81% of its mean size), with the right sign in 40 of the 53 changes of 10 kJ/mol or more. On 29, the kelvins at which a measured pressure is reached were off by 8%, 12%, 8% and 12%, in that order of methods, and the pressures by a mean 1.0, 1.6, 1.0 and 1.7 powers of ten. For the 16 metal-organics, hypothetical packings included, log10 of the calculated pressure over the measured one averaged +1.2, +1.9, +0.1 and +2.4, and 9 M(acac)3's entropies of sublimation were 12 to 20% too high, which r²SCAN+rVV10's high enthalpies offset. Hypothetical packings were off by 24% in 25 enthalpies and 15% in 6 temperatures, in rev-vdW-DF2. The worst temperature, ZrBr4's, was off by -44%."], "members": [{"member": "Ga(Me)3 in C2/c, COD 4061999", "note": "Free Ga(Me)3 has 1 mode under 15 cm⁻¹ in size. Unless it's only a group's turning, such a mode swings too far in the harmonic model, and each may overstate the pressure two to four times.", "rev-vdW-DF2": 202.0, "r²SCAN-D4": 225.0, "r²SCAN+rVV10": 237.0, "PBE0-D4": 225.0}, {"member": "In(Me)3 in P4_2/n, COD 4075974", "note": "The crystal has an imaginary mode, of 37i cm⁻¹, so the entropy is less sure, and a lower structure may lie near. Free In(Me)3 has 1 mode under 15 cm⁻¹ in size. Unless it's only a group's turning, such a mode swings too far in the harmonic model, and each may overstate the pressure two to four times.", "rev-vdW-DF2": 258.0, "r²SCAN-D4": 279.0, "r²SCAN+rVV10": 305.0, "PBE0-D4": 263.0}, {"member": "In(Me)3 in R-3, COD 4075973", "rev-vdW-DF2": 241.0, "r²SCAN-D4": 279.0, "r²SCAN+rVV10": 300.0, "PBE0-D4": 257.0}, {"member": "Tl(Me)3 in P4_2/n, COD 4062000", "note": "Free Tl(Me)3 has 2 modes under 15 cm⁻¹ in size. Unless it's only a group's turning, such a mode swings too far in the harmonic model, and each may overstate the pressure two to four times.", "rev-vdW-DF2": 245.0, "r²SCAN-D4": 259.0, "r²SCAN+rVV10": 285.0, "PBE0-D4": 250.0}, {"member": "Bi(Me)3 in P-1, COD 4081633", "rev-vdW-DF2": 202.0, "r²SCAN-D4": 197.0, "r²SCAN+rVV10": 217.0, "PBE0-D4": 219.0}], "agreement": {"margin": 5.0, "all methods": {"on_each_member's_sign": {"agree": 5, "disagree": 0}, "on_each_pair's_order": {"agree": 7, "disagree": 0, "too_close_to_tell": 3}}, "r²SCAN-D4 against rev-vdW-DF2": {"on_each_member's_sign": {"agree": 5, "disagree": 0}, "on_each_pair's_order": {"agree": 7, "disagree": 0, "too_close_to_tell": 3}, "mean_difference": 18.2, "mean_absolute_difference_as_percent_of_the_mean_size": 8.8, "mean_absolute_difference_in_changes_between_members_as_percent_of_their_mean_size": 61.3}, "r²SCAN+rVV10 against rev-vdW-DF2": {"on_each_member's_sign": {"agree": 5, "disagree": 0}, "on_each_pair's_order": {"agree": 7, "disagree": 0, "too_close_to_tell": 3}, "mean_difference": 39.2, "mean_absolute_difference_as_percent_of_the_mean_size": 17.1, "mean_absolute_difference_in_changes_between_members_as_percent_of_their_mean_size": 64.5}, "PBE0-D4 against rev-vdW-DF2": {"on_each_member's_sign": {"agree": 5, "disagree": 0}, "on_each_pair's_order": {"agree": 8, "disagree": 0, "too_close_to_tell": 2}, "mean_difference": 13.2, "mean_absolute_difference_as_percent_of_the_mean_size": 5.7, "mean_absolute_difference_in_changes_between_members_as_percent_of_their_mean_size": 31.0}}}]}